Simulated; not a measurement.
{"series": "Guests making the same hops into vacancies of amorphous TiN, in which only the guest changes", "guest": "Sn", "host": "amorphous TiN", "what": "One Sn atom on a site of Ti, hopping into a vacancy of that site's element beside it. A real glass needn't diffuse by vacancies, which can close up, above all when it's warm.", "method": "Plane-wave PAW DFT in our DFT code, in neutral cells at the host's own lattice, with a Gaussian smearing of 0.1 eV and no vibrational terms. r²SCAN relaxed the atoms to about 0.025 eV/Å, and ran climbing-image elastic bands to 0.06, at the one k-point (¼, ¼, ¼) and without the program's default test that a top has only one unstable direction. Its energies are single points with a search for lower electronic states, on a shifted 2×2×2 mesh, with a smooth cutoff centred on 510 eV, and are extrapolated to no smearing. PBEsol and RPBE have the same structures, scaled to the host's volume in that functional, with no relaxation or search of their own, so a very low barrier can come out negative. They start from r²SCAN's state, or for a foreign guest from V to Ni afresh, with a moment on it.", "search": "The learned potential PET-MAD-S 1.6 tried 16 random vacancies, each with up to three of its nearest like atoms. 15 stayed open at both ends of a hop with a barrier, and each took its easiest such hop. r²SCAN ran 8 of them for the host's own atom, and these are among those that it confirmed. So they aren't a fair sample of all its sites, and probably favour that atom over a guest. A guest starts from that atom's band. The potential also relaxed three bowed paths for it, and r²SCAN ran the lowest that went another way, if that was about as low. Other neighbours' hops, and the vacancy's way back round the guest, weren't tried.", "definitions": "The substitution energy is that of exchanging a host atom for the guest, with both elements as reservoirs. It and the binding count from any lower state to which the host relaxed once its atom was put back (host_settled_by_eV). A vacancy's formation energy is against its own element too. The binding is positive where the guest makes the vacancy cheaper to form. The barrier is the path's top over its start. The activation over the host's own atom is the guest's barrier, less that atom's on the same hop and less the binding. An element's reference is its crystal, relaxed in each functional: white (β) Sn; hexagonal close-packed Ti. A rate is (kT/h) exp(−barrier/kT), with that prefactor assumed, for a guest that is already at the start. It ignores the hop back, and so is no rate of diffusion. Neighbours lie within 0.45 Å of the sum of the two covalent radii. Charges and volumes are Bader's, and are null where the program warned of unstable basins at or beside the guest, and for Be, whose charges proved erratic. Moments are Hirshfeld's, and in a host that is otherwise no magnet a small one on the cell alone may be an artefact. atoms_near lists those within 3.6 Å of the guest, by their x, y and z from it in Å. band is at the one k-point, and gives each image's distance of the guest from its start in Å, and its energy in eV. Of the other bands, an unfinished one was usually stopped as too high, so its top is no saddle, and one to no well ends under 0.05 eV below its top. band's_warnings are the program's own codes. estimated_change_at_a_relaxed_volume_eV comes from the pressures and the bulk modulus, and isn't included in any value.", "lab_check": "This sort of host hasn't been checked. In metallic glasses, changes between guests in the main method's mean activation over the host's own atom missed those in measured activation energies of diffusion by 105% of their size.", "known_errors": "Sites differ, and one guest's barriers in one host scatter by a median 60% of their mean. A missed path leaves a barrier too high. Twice as many bowed paths from another seed moved 48 barriers by a mean of 0.000 eV (0.0% of their mean size). Going from the one k-point to the mesh moved 1309 barriers of voids and vacancies by a mean of 0.05 eV (5% of their mean size), and a 3×3×3 mesh then moved 16 voids' barriers by a mean of 0.02 eV (1% of their mean size). VASP's r²SCAN, on the same structures, differed from 23 barriers by a mean of 0.005 eV (0.5% of their mean size). The test of a top's order left 13 voids' barriers unchanged, 12 of them in metallic glasses. Three more, in trial cells of nitrides, gave no comparison, as the repeat found a lower start. No larger cell was tried.", "the_host": {"cells": "2 periodic cells with no surface, chosen from four or five for a low energy and no strong Bragg peak, though so small a cell can be partly ordered or demixed. Learned potentials quenched them from the melt (PET-MAD-S 1.6 at about 700 and 2000 K/ps), with springs to keep hot anions from pairing. The learned PET-MAD-S 1.6 annealed each briefly and kept whichever of 340 or more local disturbances, swaps of unlike atoms among them, lowered it, and r²SCAN relaxed it to about zero stress. Such a glass can still settle further, and a deposited film can be more porous, less pure or crystalline.", "atoms_in_a_cell": {"N": 60, "Ti": 60}, "in_r²SCAN_without_spin": {"density_g_cm3": 4.77, "one_cell's_rough_bulk_modulus_GPa": 200, "states_at_the_Fermi_level_per_eV_and_atom": 0.4, "mean_Bader_charges_e": {"N": -1.73, "Ti": 1.73}}}, "over_the_hops": {"on_Ti_sites": {"substitution_energy_eV": {"count": 4, "mean": {"r²SCAN": 4.88, "PBEsol": 4.81, "RPBE": 4.63}, "r²SCAN's_range": [4.22, 5.56], "r²SCAN's_standard_error": 0.38, "methods'_agreement_beyond_0.05_eV": {"on_each_member's_sign": {"agree": 4, "disagree": 0}, "on_each_pair's_order": {"agree": 4, "disagree": 0, "too_close_to_tell": 2}}}, "binding_to_the_vacancy_eV": {"count": 4, "mean": {"r²SCAN": 0.37, "PBEsol": 0.34, "RPBE": 0.33}, "r²SCAN's_range": [-0.14, 0.62], "r²SCAN's_standard_error": 0.17, "methods'_agreement_beyond_0.05_eV": {"on_each_member's_sign": {"agree": 4, "disagree": 0}, "on_each_pair's_order": {"agree": 3, "disagree": 1, "too_close_to_tell": 2}}}, "barrier_eV": {"count": 4, "mean": {"r²SCAN": 0.66, "PBEsol": 0.69, "RPBE": 0.51}, "r²SCAN's_range": [0.33], "r²SCAN's_standard_error": 0.25, "methods'_agreement_beyond_0.05_eV": {"on_each_member's_sign": {"agree": 4, "disagree": 0}, "on_each_pair's_order": {"agree": 4, "disagree": 0, "too_close_to_tell": 2}}}, "activation_over_the_host's_own_atom_eV": {"count": 4, "mean": {"r²SCAN": -1.04, "PBEsol": -1.03, "RPBE": -0.96}, "r²SCAN's_range": [-0.54], "r²SCAN's_standard_error": 0.19, "methods'_agreement_beyond_0.05_eV": {"on_each_member's_sign": {"agree": 4, "disagree": 0}, "on_each_pair's_order": {"agree": 5, "disagree": 0, "too_close_to_tell": 1}}}}}, "hops": [{"hop": 1, "cell": 1, "between_sites_of": "Ti", "barrier_eV": {"r²SCAN": 0.33, "PBEsol": 0.36, "RPBE": 0.2}, "end_over_start_eV": {"r²SCAN": -0.89, "PBEsol": -0.64, "RPBE": -0.86}, "substitution_energy_eV": {"r²SCAN": 5.51, "PBEsol": 5.38, "RPBE": 5.24}, "binding_to_the_vacancy_eV": {"r²SCAN": 0.42, "PBEsol": 0.52, "RPBE": 0.42}, "activation_over_the_host's_own_atom_eV": {"r²SCAN": -1.03, "PBEsol": -1.1, "RPBE": -1.03}, "barrier_of_the_host's_own_atom_eV": {"r²SCAN": 0.94, "PBEsol": 0.95, "RPBE": 0.81}, "log10_of_the_hop's_rate_per_s": {"100 °C": {"r²SCAN": 8.5, "PBEsol": 8.0, "RPBE": 10.2, "spread": 2.2}, "400 °C": {"r²SCAN": 10.7, "PBEsol": 10.4, "RPBE": 11.6, "spread": 1.2}}, "in_r²SCAN": {"with_no_vacancy": {"distance_from_the_site_Å": 0.1, "neighbours": {"N": {"count": 5, "shortest_Å": 2.07, "mean_Å": 2.19}, "Ti": {"count": 7, "shortest_Å": 2.71, "mean_Å": 3.03}}, "charge_e": 1.97, "volume_Å³": 12.2, "moment_μB": 0.0}, "at_the_start": {"neighbours": {"N": {"count": 4, "shortest_Å": 2.06, "mean_Å": 2.12}, "Ti": {"count": 8, "shortest_Å": 2.7, "mean_Å": 3.16}}, "charge_e": 1.92, "volume_Å³": 13.0, "moment_μB": 0.0}, "at_the_top": {"neighbours": {"N": {"count": 3, "shortest_Å": 2.07, "mean_Å": 2.11}, "Ti": {"count": 6, "shortest_Å": 2.79, "mean_Å": 3.12}}, "charge_e": 1.46, "volume_Å³": 16.0, "moment_μB": 0.0, "atoms_near": "N 0.01 2.06 0.19; N 1.66 -0.59 -1.12; N -2.03 -0.24 0.71; N 1.54 -0.80 2.00; Ti 0.26 -2.57 -1.04; Ti -1.67 1.63 1.58; N -0.50 -2.67 0.81; Ti 2.98 -0.90 0.46; N -1.83 0.77 -2.45; Ti -3.14 0.40 -0.94; Ti -2.33 -2.36 0.05; N -0.19 1.38 3.02; Ti 2.65 0.95 -1.84; Ti -1.06 -1.00 -3.19; Ti 1.25 -2.77 1.75; N 3.33 1.11 0.37; N -1.49 -2.66 -1.88"}, "moving_most_across_the_top": "the guest", "at_the_end": {"neighbours": {"N": {"count": 3, "shortest_Å": 2.15, "mean_Å": 2.26}, "Ti": {"count": 10, "shortest_Å": 2.72, "mean_Å": 3.16}}, "charge_e": 0.51, "volume_Å³": 20.3, "moment_μB": 0.0}, "jump_Å": 2.38, "neighbours_left_behind": 7, "other_atoms_that_moved_over_1_Å": [], "band": [[0.0, 0.0], [0.6, 0.34], [1.1, 0.08], [1.5, -0.27], [1.8, -0.54], [2.1, -0.83], [2.4, -0.97]], "moved_with_spin": false, "rise_in_the_cell's_pressure_from_start_to_top_GPa": 0.47, "estimated_change_at_a_relaxed_volume_eV": {"barrier": -0.02}}}, {"hop": 2, "cell": 1, "between_sites_of": "Ti", "barrier_eV": {"r²SCAN": 0.45, "PBEsol": 0.56, "RPBE": 0.43}, "end_over_start_eV": {"r²SCAN": 0.0, "PBEsol": 0.01, "RPBE": -0.03}, "substitution_energy_eV": {"r²SCAN": 4.22, "PBEsol": 4.3, "RPBE": 4.01}, "binding_to_the_vacancy_eV": {"r²SCAN": 0.57, "PBEsol": 0.55, "RPBE": 0.67}, "activation_over_the_host's_own_atom_eV": {"r²SCAN": -1.18, "PBEsol": -1.14, "RPBE": -1.04}, "barrier_of_the_host's_own_atom_eV": {"r²SCAN": 1.05, "PBEsol": 1.15, "RPBE": 0.8}, "vacancy's_formation_energy_with_no_guest_eV": {"r²SCAN": 2.95, "PBEsol": 3.41, "RPBE": 2.58}, "log10_of_the_hop's_rate_per_s": {"100 °C": {"r²SCAN": 6.8, "PBEsol": 5.4, "RPBE": 7.1, "spread": 1.7}, "400 °C": {"r²SCAN": 9.8, "PBEsol": 9.0, "RPBE": 9.9, "spread": 0.9}}, "in_r²SCAN": {"with_no_vacancy": {"distance_from_the_site_Å": 0.4, "neighbours": {"N": {"count": 3, "shortest_Å": 2.2, "mean_Å": 2.25}, "Ti": {"count": 9, "shortest_Å": 2.78, "mean_Å": 3.04}}, "charge_e": 0.54, "volume_Å³": 19.0, "moment_μB": 0.0}, "at_the_start": {"neighbours": {"N": {"count": 3, "shortest_Å": 2.21, "mean_Å": 2.3}, "Ti": {"count": 8, "shortest_Å": 2.87, "mean_Å": 3.07}}, "charge_e": 0.54, "volume_Å³": 21.1, "moment_μB": 0.0, "atoms_near": "N 0.76 1.31 -1.61; N -0.66 -1.32 -1.68; N 0.30 -1.94 1.48; Ti 2.20 -1.76 0.58; Ti -1.07 1.28 2.39; N -2.30 1.63 0.86; Ti 2.57 0.34 -1.44; Ti 2.14 1.76 1.08; Ti -0.92 -2.93 -0.16; N -2.60 -1.56 0.56; Ti -0.02 0.22 -3.10; Ti -1.61 -1.74 2.20; N 1.12 1.35 2.88; Ti 0.93 -2.46 -2.19; N 3.46 -0.19 0.32; Ti -3.43 0.17 1.07"}, "at_the_top": {"neighbours": {"N": {"count": 2, "shortest_Å": 2.27, "mean_Å": 2.29}, "Ti": {"count": 6, "shortest_Å": 2.94, "mean_Å": 3.11}}, "charge_e": 0.19, "volume_Å³": 27.2, "moment_μB": 0.0, "atoms_near": "N 1.95 -0.43 -1.07; N -1.49 0.27 1.74; Ti -2.22 -0.57 -1.85; Ti 2.51 1.48 -0.68; Ti -0.04 -0.16 3.02; N -1.00 2.86 0.38; N -0.70 -0.30 -3.01; Ti -2.43 -1.34 1.54; Ti 1.14 -1.48 -2.60; Ti -1.63 2.08 2.04; N 0.96 2.40 -2.20; N 0.48 -3.11 -1.34; Ti 3.08 0.11 1.57; N 0.29 1.98 2.90; Ti 0.78 3.19 1.35"}, "moving_most_across_the_top": "the guest", "at_the_end": {"neighbours": {"N": {"count": 2, "shortest_Å": 2.16, "mean_Å": 2.27}, "Ti": {"count": 8, "shortest_Å": 2.82, "mean_Å": 3.16}}, "charge_e": 0.53, "volume_Å³": 22.8, "moment_μB": 0.0}, "jump_Å": 2.63, "neighbours_left_behind": 9, "other_atoms_that_moved_over_1_Å": [], "band": [[0.0, 0.0], [0.2, 0.15], [0.7, 0.33], [1.1, 0.13], [1.5, 0.35], [1.9, 0.42], [2.3, 0.2], [2.6, 0.02]], "moved_with_spin": false, "rise_in_the_cell's_pressure_from_start_to_top_GPa": 0.65, "estimated_change_at_a_relaxed_volume_eV": {"barrier": -0.07}}}, {"hop": 3, "cell": 2, "between_sites_of": "Ti", "barrier_eV": {"PBEsol": 1.48, "RPBE": 1.13}, "end_over_start_eV": {"r²SCAN": 0.47, "PBEsol": 0.48, "RPBE": 0.41}, "substitution_energy_eV": {"r²SCAN": 5.56, "PBEsol": 5.45, "RPBE": 5.23}, "binding_to_the_vacancy_eV": {"r²SCAN": 0.62, "PBEsol": 0.54, "RPBE": 0.49}, "activation_over_the_host's_own_atom_eV": {"PBEsol": -1.31, "RPBE": -1.28}, "barrier_of_the_host's_own_atom_eV": {"r²SCAN": 2.2, "PBEsol": 2.25, "RPBE": 1.92}, "vacancy's_formation_energy_with_no_guest_eV": {"r²SCAN": 2.98, "PBEsol": 3.53, "RPBE": 2.64}, "log10_of_the_hop's_rate_per_s": {"100 °C": {"r²SCAN": -5.9, "PBEsol": -7.1, "RPBE": -2.4, "spread": 4.7}, "400 °C": {"r²SCAN": 2.7, "PBEsol": 2.1, "RPBE": 4.7, "spread": 2.6}}, "in_r²SCAN": {"with_no_vacancy": {"distance_from_the_site_Å": 0.1, "neighbours": {"N": {"count": 5, "shortest_Å": 2.12, "mean_Å": 2.26}, "Ti": {"count": 10, "shortest_Å": 2.74, "mean_Å": 3.1}}, "charge_e": 1.27, "volume_Å³": 15.1, "moment_μB": 0.0}, "at_the_start": {"neighbours": {"N": {"count": 5, "shortest_Å": 2.07, "mean_Å": 2.12}, "Ti": {"count": 9, "shortest_Å": 3.05, "mean_Å": 3.27}}, "charge_e": 2.1, "volume_Å³": 12.2, "moment_μB": 0.0}, "at_the_top": {"neighbours": {"N": {"count": 3, "shortest_Å": 2.05, "mean_Å": 2.07}, "Ti": {"count": 7, "shortest_Å": 2.8, "mean_Å": 3.12}}, "charge_e": 1.45, "volume_Å³": 16.1, "moment_μB": 0.0, "cell's_moment_μB": 0.5, "atoms_near": "N -1.65 -0.76 -0.96; N -0.50 1.97 0.45; N 0.83 -1.84 -0.52; N 0.38 0.03 2.67; Ti 1.01 1.80 1.89; Ti 2.58 -1.09 0.15; Ti -0.90 -2.71 -1.14; N 1.82 1.74 -1.89; N -1.20 -2.21 1.90; N -2.67 0.29 1.66; Ti 0.49 3.04 -0.87; Ti -2.29 2.04 0.92; Ti 2.94 1.66 -0.16; N 2.93 0.69 1.57; Ti -3.36 -0.37 -0.26; N -0.37 0.69 -3.41; Ti 0.97 -3.36 0.82"}, "moving_most_across_the_top": "the guest", "at_the_end": {"neighbours": {"N": {"count": 6, "shortest_Å": 2.08, "mean_Å": 2.21}, "Ti": {"count": 9, "shortest_Å": 3.01, "mean_Å": 3.16}}, "charge_e": 2.11, "volume_Å³": 11.7, "moment_μB": 0.0}, "jump_Å": 2.25, "neighbours_left_behind": 8, "other_atoms_that_moved_over_1_Å": [], "band": [[0.0, 0.0], [0.1, 0.23], [0.1, 0.44], [0.4, 0.75], [1.3, 1.42], [1.9, 0.99], [2.2, 0.56], [2.2, 0.51]], "moved_with_spin": false, "estimated_change_at_a_relaxed_volume_eV": {"barrier": -0.08}}}, {"hop": 4, "cell": 2, "between_sites_of": "Ti", "doubts": ["Some of these results are doubtful; see the notes after them."], "barrier_eV": {"r²SCAN": 0.48, "PBEsol": 0.36, "RPBE": 0.29}, "end_over_start_eV": {"r²SCAN": -0.6, "PBEsol": -0.63, "RPBE": -0.77}, "substitution_energy_eV": {"r²SCAN": 4.22, "PBEsol": 4.1, "RPBE": 4.03}, "binding_to_the_vacancy_eV": {"r²SCAN": -0.14, "PBEsol": -0.26, "RPBE": -0.27}, "activation_over_the_host's_own_atom_eV": {"r²SCAN": -0.54, "PBEsol": -0.59, "RPBE": -0.48}, "barrier_of_the_host's_own_atom_eV": {"r²SCAN": 1.16, "PBEsol": 1.21, "RPBE": 1.05}, "vacancy's_formation_energy_with_no_guest_eV": {"r²SCAN": 2.35, "PBEsol": 2.69, "RPBE": 1.91}, "log10_of_the_hop's_rate_per_s": {"100 °C": {"r²SCAN": 6.3, "PBEsol": 8.0, "RPBE": 8.9, "spread": 2.6}, "400 °C": {"r²SCAN": 9.5, "PBEsol": 10.4, "RPBE": 11.0, "spread": 1.5}}, "host_settled_by_eV": {"r²SCAN": 0.24}, "in_r²SCAN": {"with_no_vacancy": {"distance_from_the_site_Å": 0.4, "neighbours": {"N": {"count": 4, "shortest_Å": 2.11, "mean_Å": 2.29}, "Ti": {"count": 7, "shortest_Å": 2.79, "mean_Å": 3.03}}, "charge_e": 1.16, "volume_Å³": 17.7, "moment_μB": 0.0}, "at_the_start": {"neighbours": {"N": {"count": 3, "shortest_Å": 2.09, "mean_Å": 2.1}, "Ti": {"count": 7, "shortest_Å": 2.79, "mean_Å": 3.05}}, "charge_e": 1.04, "volume_Å³": 19.6, "moment_μB": 0.0, "cell's_moment_μB": 0.4}, "at_the_top": {"neighbours": {"N": {"count": 3, "shortest_Å": 2.01, "mean_Å": 2.1}, "Ti": {"count": 6, "shortest_Å": 2.77, "mean_Å": 3.17}}, "charge_e": 1.11, "volume_Å³": 19.7, "moment_μB": 0.0, "atoms_near": "N 0.04 1.78 0.95; N 0.25 -1.67 -1.18; N 2.24 -0.09 -0.13; Ti -2.12 -1.76 -0.26; Ti -0.33 1.19 2.77; N 0.18 -0.62 3.02; N -1.62 -0.40 -2.61; Ti 2.19 -1.76 -1.48; N 1.01 1.06 -2.89; Ti 2.51 1.17 -1.70; Ti 0.14 -3.38 -0.30; Ti -1.28 3.14 0.48; Ti 1.64 2.75 1.29; Ti 0.19 2.76 -2.16; Ti -0.11 -2.44 2.53; N -1.41 -3.14 0.92"}, "moving_most_across_the_top": "the guest", "at_the_end": {"neighbours": {"N": {"count": 3, "shortest_Å": 2.13, "mean_Å": 2.18}, "Ti": {"count": 6, "shortest_Å": 2.77, "mean_Å": 3.07}}, "charge_e": 0.76, "volume_Å³": 19.7, "moment_μB": 0.0}, "jump_Å": 2.15, "neighbours_left_behind": 7, "other_atoms_that_moved_over_1_Å": [], "band": [[0.0, 0.0], [0.0, 0.02], [0.1, 0.05], [0.3, 0.09], [0.6, 0.24], [1.0, 0.41], [1.4, 0.18], [1.7, -0.25], [2.0, -0.58], [2.1, -0.67]], "other_bands'_tops_eV": ["0.41"], "moved_with_spin": false, "rise_in_the_cell's_pressure_from_start_to_top_GPa": 0.69, "estimated_change_at_a_relaxed_volume_eV": {"barrier": -0.03}}, "notes_on_the_results": {"doubts": ["At the start, a host atom lies over 1 Å from its place in the hop of the host's own atom."]}}], "run_times": ["r²SCAN relaxations and elastic bands in our DFT code, for a hop into a vacancy, 4 runs (119 atoms): 20 to 43 s each on one H200.", "searches for lower electronic states, and single points in r²SCAN, PBEsol and RPBE, in our DFT code, 6 runs (119 to 120 atoms): 33 to 145 s each on one H200.", "a search for paths on the learned potential PET-MAD-S 1.6, 4 runs (119 atoms): 460 to 640 s each on 4 vCPUs (AMD EPYC).", "r²SCAN relaxations and elastic bands in our DFT code, for a hop into a vacancy, 4 runs (119 atoms): 363 to 944 s each on 16 vCPUs (AMD EPYC, Intel Xeon).", "searches for lower electronic states, and single points in r²SCAN, PBEsol and RPBE, in our DFT code, 9 runs (119 to 120 atoms): 781 to 6,904 s each on 16 vCPUs (AMD EPYC, AMD EPYC 9755, Intel Xeon).", "r²SCAN relaxations in our DFT code, of a guest on the host's site, 4 runs (120 atoms): 139 to 258 s each on 8 vCPUs (AMD EPYC, Intel Xeon).", "r²SCAN relaxation of an element's crystal in our DFT code, 2 runs (2 atoms): 12 to 33 s each on 8 vCPUs (AMD EPYC).", "PBEsol relaxation of an element's crystal in our DFT code, 2 runs (2 atoms): 8 to 26 s each on 8 vCPUs (AMD EPYC).", "RPBE relaxation of an element's crystal in our DFT code, 2 runs (2 atoms): 8 to 28 s each on 8 vCPUs (AMD EPYC)."]}